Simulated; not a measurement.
{"formula": "Mg10TiSnO8(BO3)4", "space_group": "C2/m", "property": "effective masses", "method": {"name": "r²SCAN without spin–orbit coupling or phonons, as the bare bands' conductivity masses, averaged over each edge's carriers at 300 K", "program": "The DFT code and BoltzTraP2 26.3.1"}, "notes": ["A carrier's mass is the harmonic mean over directions.", "The distance to the next band is the least at one k-point, among the states within 0.1 eV of the edge.", "A density-of-states mass gives the effective density of states at 300 K, and can lie under the conductivity mass where a band isn't parabolic.", "Values are capped at 50 mₑ. A heavier mass is only rough, and the interpolation's noise can make it far too light.", "The calculated cell is nearly 2 copies of a smaller one. That folds the bands, so the next band can be the same one, brought from another wavevector.", "The remaining notes are on the crystal's structure and ground state.", "In a wide-gap oxide of Ti, V, Nb, Ta, Mo or W, the gap in r²SCAN is typically 0 to 15% below the measured edge of absorption, by our tests."], "caution": "Some of these results are doubtful; see the notes after them.", "structure": {"cell": {"a": 18.596, "b": 6.065, "c": 15.418, "beta": 126.89}, "sites": [["Mg", "4g", 0, 0.24, 0], ["Mg", "4h", 0, 0.2482, 0.5], ["Mg", "4i", 0.0601, 0, 0.3823], ["Mg", "4i", 0.1776, 0, 0.1192], ["Mg", "4i", 0.2426, 0, 0.9977], ["Mg", "4i", 0.2465, 0, 0.4993], ["Mg", "8j", 0.1383, 0.2546, 0.7812], ["Mg", "8j", 0.1416, 0.2476, 0.2831], ["Ti", "4i", 0.4371, 0, 0.6134], ["Sn", "4i", 0.3222, 0, 0.8841], ["B", "4i", 0.0394, 0, 0.8577], ["B", "4i", 0.1799, 0, 0.637], ["B", "4i", 0.3159, 0, 0.3596], ["B", "4i", 0.4553, 0, 0.1404], ["O", "4i", 0.0468, 0, 0.2386], ["O", "4i", 0.0528, 0, 0.9561], ["O", "4i", 0.0941, 0, 0.5421], ["O", "4i", 0.1117, 0, 0.8532], ["O", "4i", 0.1896, 0, 0.7346], ["O", "4i", 0.2409, 0, 0.3578], ["O", "4i", 0.2562, 0, 0.6422], ["O", "4i", 0.3081, 0, 0.2651], ["O", "4i", 0.3814, 0, 0.1395], ["O", "4i", 0.4026, 0, 0.4586], ["O", "4i", 0.4481, 0, 0.0451], ["O", "4i", 0.4589, 0, 0.7615], ["O", "8j", 0.0163, 0.2679, 0.6426], ["O", "8j", 0.1228, 0.2539, 0.1439], ["O", "8j", 0.1532, 0.2641, 0.4244], ["O", "8j", 0.2321, 0.257, 0.0776]], "relaxed_in": "r²SCAN", "starting_structure": "a calculated one from the Materials Project"}, "values": {"electron_mass_mₑ": "over 50", "electron_masses_by_direction_mₑ": {"along b": 32, "along a": "over 50", "normal to the ab plane": "over 50"}, "electron_density_of_states_mass_mₑ": 16, "effective_density_of_conduction_states_at_300_K_per_cm3": 1.6e+21, "distance_to_the_next_conduction_band_eV": 0.01, "hole_mass_mₑ": 8.3, "hole_masses_by_direction_mₑ": {"at 2° from a": 3.7, "along b": 20, "at 2° from the normal to the ab plane": 24}, "hole_density_of_states_mass_mₑ": 9.6, "effective_density_of_valence_states_at_300_K_per_cm3": 7.4e+20, "distance_to_the_next_valence_band_eV": 0.0}, "ground_state": {"method": "r²SCAN", "program": "dft", "energy_above_hull_meV_per_atom": 0, "magnetic_order": "none"}, "notes_on_the_results": {"notes": ["Electrons: 31.7 mₑ along b, 140 along a and 21000 normal to the ab plane, with a harmonic mean of 77. Their density-of-states mass, with all bands and valleys, is 16.3 mₑ. At the edge's own wavevector, the next band lies 0.04 eV higher. Among the states within 0.1 eV of the edge, that vertical distance falls to about 0.01 eV.", "The remaining notes are on the crystal's structure and ground state.", "The crystal's relaxation began in space group P-1 with 72 atoms in the primitive cell, and ended within 0.03 Å of the higher symmetry of space group C2/m."], "on_the_method": {"known_error": "We have no test on bands as narrow as its electrons' and holes', whose masses depend strongly on the functional, and whose real carriers often hop as small polarons."}}, "run_times": {"this_property": ["r²SCAN single point with band energies, 6 runs (72 atoms, 16 k-points): from 15 s (bands at 1 k-point) to 3.4 min (bands at 320 k-points) on 16 vCPUs, summing to 8.9 min.", "BoltzTraP2, band interpolation and Boltzmann transport (72 atoms, 23 bands, 311 irreducible k-points): 10 s on 4 vCPUs (AMD EPYC).", "Together these used 2.4 vCPU-hours."]}}